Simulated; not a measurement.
{"formula": "C8H9F8N4NiP", "space_group": "C2/c", "property": "band gap and magnetic moments under pressure", "method": {"name": "r²SCAN+rVV10, from cells of slightly less and more volume with the shape and atoms relaxed, at 0 K", "program": "dft", "known_error": "In our tests of r²SCAN on nine mostly stiff crystals without moments, the gap's dE/d ln V was on average 1.0 eV from the measured one and its dE/dP 7 meV per GPa, though a soft crystal's error per GPa can be many times that, and those tests say nothing of a magnet's slopes."}, "notes": ["The remaining notes are on the crystal's structure and ground state.", "Without a U, the gap in r²SCAN+rVV10 of a compound with moments on an open d shell can be several times too narrow.", "r²SCAN+rVV10 can choose the wrong magnetic order, or give one to a crystal that really has none."], "caution": "The crystal's structure or ground state is in some doubt; see the notes after the results.", "structure": {"cell": {"a": 9.93, "b": 9.668, "c": 12.109, "beta": 100.53}, "sites": [["Ni", "4a", 0, 0, 0], ["C", "8f", 0.1638, 0.2528, 0.0723], ["C", "8f", 0.1869, 0.1947, 0.4039], ["C", "8f", 0.2108, 0.2079, 0.5944], ["C", "8f", 0.2349, 0.1481, 0.9247], ["P", "4e", 0, 0.5523, 0.25], ["N", "8f", 0.1474, 0.1519, 0.498], ["N", "8f", 0.1485, 0.1505, 0.9971], ["H", "4e", 0, -0.0026, 0.25], ["H", "8f", 0.0941, 0.2571, 0.1311], ["H", "8f", 0.1367, 0.1508, 0.3251], ["H", "8f", 0.1788, 0.1744, 0.6705], ["H", "8f", 0.225, 0.0661, 0.8629], ["F", "4e", 0, 0.3834, 0.25], ["F", "4e", 0, 0.7197, 0.25], ["F", "8f", 0.0085, 0.4489, 0.8842], ["F", "8f", 0.0465, 0.0052, 0.1716], ["F", "8f", 0.1656, 0.4486, 0.7679]], "relaxed_in": "r²SCAN+rVV10", "starting_structure": "a measured one from the Crystallography Open Database"}, "values": {"gap_slope_with_pressure_meV_per_GPa": -112, "gap_slope_with_log_volume_eV": 3.21, "least_direct_gap_slope_with_log_volume_eV": 2.81, "log_moment_slope_with_log_volume": -0.1, "hydrostatic_bulk_modulus_GPa": 28.8}, "ground_state": {"method": "r²SCAN+rVV10", "program": "dft", "energy_above_hull_meV_per_atom": 179, "band_gap_eV": 2.38, "magnetic_order": "antiferromagnetic"}, "notes_on_the_results": {"notes": ["With 2% less and more volume (steps of 0.02 in ln V), and the shape and atoms relaxed, in the same magnetic order, the pressure changes by +0.63 and −0.52 GPa, which is a bulk modulus of 28.8 GPa. Each 1% of volume changes a by −0.03%, b by 0.27% and c by 0.63%, and the angles too.", "The r²SCAN+rVV10 gap changes by −68 meV when squeezed and by +60 meV when stretched, so dE/d ln V is 3.21 eV and dE/dP is −111.5 meV per GPa.", "The least direct gap changes by −59 meV when squeezed and by +53 meV when stretched, so its dE/d ln V is 2.81 eV and its dE/dP is −97.6 meV per GPa.", "The integral of the spin density's size, which is 0.07 μB per atom, changes by +0.19% when squeezed and by −0.22% when stretched, so d ln m/d ln V is −0.10.", "The remaining notes are on the crystal's structure and ground state.", "Its volume ends 7% smaller than in the measured structure from which it began."]}, "run_times": {"this_property": ["r²SCAN+rVV10 relaxation in a fixed cell, 9 runs (124 atoms, 36 k-points, spin-polarised): from 58 s (4 steps) to 4.8 min (6 steps) on 16 vCPUs, summing to 20 min.", "r²SCAN+rVV10 single point with band energies, 3 runs (124 atoms, 36 k-points, bands at 66 k-points, spin-polarised): 3.0 to 6.3 min each on 16 vCPUs (Intel Xeon), summing to 12 min.", "Together these used 8.7 vCPU-hours."]}}